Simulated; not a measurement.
{"formula": "C3H5CdNO2S", "space_group": "P2_12_12_1", "property": "large polarons", "method": {"name": "r²SCAN+rVV10, by Fröhlich's model and Feynman's solution of it, from the band masses, the Born charges and the vibrations at Γ, with the response to a field in r²SCAN", "program": "dft", "known_error": "In our tests on six simple semiconductors and halides, the electrons' coupling lay within 20% of the value that follows from measurements in five (listed by Devreese, arXiv:cond-mat/0004497) and was half of it in CuCl (whose measured phonon we took from memory), and holes, edges of d or f bands and compounds of Pb, Bi or Po weren't tested."}, "notes": ["Masses are in electron masses, at the polar phonons' energy from each band edge, and α is the Fröhlich coupling. The model leaves out short-range forces, which can trap a carrier whatever its α.", "Here k is in the reciprocal vectors of the cell that is given.", "The remaining notes are on the crystal's structure and ground state.", "The gap in r²SCAN+rVV10 is typically 20 to 30% too narrow, by our tests."], "caution": "Some of these results are doubtful; see the notes after them.", "structure": {"cell": {"a": 5.583, "b": 9.466, "c": 9.488}, "sites": [["N", "4a", 0.0506, 0.007, 0.4244], ["H", "4a", 0.0048, 0.3983, 0.4532], ["H", "4a", 0.0158, 0.4659, 0.1667], ["H", "4a", 0.0678, 0.4905, 0.6116], ["H", "4a", 0.1466, 0.6979, 0.0739], ["H", "4a", 0.1955, 0.065, 0.3944], ["Cd", "4a", 0.1472, 0.8374, 0.5919], ["C", "4a", 0.0476, 0.6429, 0.8623], ["C", "4a", 0.1251, 0.6011, 0.0115], ["C", "4a", 0.1302, 0.4696, 0.5048], ["O", "4a", 0.1128, 0.0737, 0.6987], ["O", "4a", 0.1647, 0.745, 0.8099], ["S", "4a", 0.1305, 0.6351, 0.4042]], "relaxed_in": "r²SCAN+rVV10", "starting_structure": "a measured one from the Crystallography Open Database"}, "values": {"electron_frohlich_coupling": 4.42, "electron_polaron_binding_meV": 127, "electron_polaron_mass_m_e": null, "hole_frohlich_coupling": 4.62, "hole_polaron_binding_meV": 132, "hole_polaron_mass_m_e": null, "mean_longitudinal_polar_phonon_meV": 26}, "ground_state": {"method": "r²SCAN+rVV10", "program": "dft", "energy_above_hull_meV_per_atom": 152, "magnetic_order": "none"}, "notes_on_the_results": {"notes": ["ε∞ is 3.45 and ε₀ is 7.89, and 1/ε∞ − 1/ε₀, as a mean over directions, is 0.156. The longitudinal polar modes that screen most lie between 11 and 101 meV. One mean stands for them only roughly.", "Electrons, at Γ: the conductivity mass is 1.2, and α uses ⟨√m⟩² = 1.5. Summed over the polar modes, α is 4.42, and with a mean phonon of 27 meV the length √(ħ/2mω) is 9.8 Å. The polaron is bound by 127 meV, and its mass is 8.7. With the band's anisotropy, the coupling is taken to add to the polaron's mass as α = 6.07 would in a round band. By direction and band, the masses run from about 0.56 to 3.6 or more, so one mass stands for them only roughly. The polaron's mass counts as no value, since at so strong a coupling it rises steeply with any error in α, and the carrier may trap itself.", "Holes, at a point near k = (0.49, 0, 0): the conductivity mass is 1.5, and α uses ⟨√m⟩² = 1.5, over 2 bands. Summed over the polar modes, α is 4.62, and with a mean phonon of 27 meV the length √(ħ/2mω) is 9.6 Å. The polaron is bound by 132 meV, and its mass is 8.3. With the band's anisotropy, the coupling is taken to add to the polaron's mass as α = 5.70 would in a round band. The bands' mixing, which is left out, would make the polaron heavier. By direction and band, the masses run from about 0.30 to 2.9 or more, so one mass stands for them only roughly. The polaron's mass counts as no value, since at so strong a coupling it rises steeply with any error in α, and the carrier may trap itself."]}, "run_times": {"this_property": ["r²SCAN+rVV10 finite-difference Γ-point phonons with their ground state (52 atoms, 24 k-points): 26 min on 16 vCPUs (Intel Xeon).", "r²SCAN DFPT permittivity and Born charges with their ground state (52 atoms, 24 k-points, further k-points of its own for the field's response): 51 s on 16 vCPUs (Intel Xeon).", "r²SCAN+rVV10 single point with band energies, 3 runs (52 atoms, 24 k-points): from 10 s (bands at 1 k-point) to 1.8 min (bands at 99 k-points) on 16 vCPUs (Intel Xeon), summing to 2.9 min.", "Together these used 7.8 vCPU-hours."]}}